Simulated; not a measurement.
{"formula": "Pd4CuSn", "space_group": "C2/m", "property": "optical response and colour of a metal", "method": {"name": "r²SCAN", "program": "dft", "known_error": "In our tests on 21 metals, its reflectance near 633 nm missed the measured one by 4 percentage points in the median, but by 19 to 28 in copper, TiN and AuAl₂, and in an earlier test by 38 in VN."}, "notes": ["The spectrum is that of independent particles, without local fields or spin–orbit coupling. The free electrons' damping isn't calculated, but taken as 0.1 eV. The transitions between bands are smeared by 0.1 eV, and their lifetimes, which would smooth peaks and dips, are left out.", "A reflectance is a flat surface's at normal incidence, and the colour is that of its mirror reflection in daylight. They and ε are means over polarisations. The film is free-standing and has that mean ε, and the sunlight is AM1.5G. The sphere is far smaller than the wavelength, and a value for a range is a mean over photon energy.", "The lowest plasmon is taken as the first energy at which ε₁ rises through zero with an ε₂ under 2, or under 5 if that zero is sharp."], "structure": {"cell": {"a": 4.627, "b": 8.808, "c": 4.602, "beta": 103.26}, "sites": [["Pd", "4g", 0, 0.338, 0], ["Pd", "4h", 0, 0.1592, 0.5], ["Cu", "2a", 0, 0, 0], ["Sn", "2d", 0, 0.5, 0.5]], "relaxed_in": "r²SCAN", "starting_structure": "a calculated one from the Alexandria database"}, "values": {"unscreened_plasma_energy_of_free_electrons_eV": 6.04, "least_unscreened_plasma_energy_over_polarisations_eV": 5.33, "polarisation_of_plasmon_and_onset": "in the direction in which the crystal conducts best", "lowest_plasmon_eV": null, "interband_onset_eV": null, "reflectance_percent": {"450 nm": 52, "550 nm": 58, "633 nm": 62, "650 nm": 63}, "permittivity_at_633_nm": {"ε1": -8.4, "ε2": 15}, "interband_ε2": {"0.5 eV": 44, "0.75 eV": 37, "1 eV": 28, "1.25 eV": 23, "1.5 eV": 20, "2 eV": 14, "3 eV": 9.0, "5 eV": 5.3}, "plasmonic_quality_−ε1/ε2_at_633_nm": 0.56, "colour_CIELAB": {"L*": 81, "a*": 1, "b*": 6, "C*": 6}, "sunlight_absorbed_by_an_opaque_piece_percent": 34, "daylight_through_a_10_nm_film_percent": 31, "width_of_hyperbolic_range_eV": 0.0, "absorption_of_a_small_sphere_in_water_um2_per_um3": {"400 to 700 nm": 23, "700 to 1350 nm": 5.0}, "mean_interband_ε2_from_800_to_2500_nm": 30}, "ground_state": {"method": "r²SCAN", "program": "dft", "energy_above_hull_meV_per_atom": 45, "magnetic_order": "none"}, "notes_on_the_results": {"notes": ["The free electrons' plasma energy is 6.04 eV (6.4 along b, 6.3 at 31° from a and 5.3 at 44° from c). The plasmon is given for light polarised in the direction in which the crystal conducts best. That polarisation's ε₁ first rises through zero at 5.61 eV, but with an ε₂ of 4.6 that is too damped to count as a plasmon. With such a loss a zero counts only if its width is under a fifth of its energy, and this one's width is more than that energy. That polarisation has no plasmon up to 24 eV.", "For light polarised in the direction in which the crystal conducts best, the ε₂ of the transitions between bands is already over 1 at 0.3 eV, the lowest energy that is looked at, so no onset is given.", "At 633 nm, depending on the polarisation, the reflectance runs from 61 to 65%, a contrast of 4 points.", "The absorption of a small sphere of it in water has no strong, clear peak between 0.5 and 5 eV, but rises to 71 μm² per μm³ by 5 eV. The sphere's plasmon needs ε₁ near −3.5 and a small ε₂.", "From 4.62 eV to 7.16 eV, ε₁ is negative for one polarisation and positive for another. But to count as hyperbolic it has to be larger in size than ε₂ in both, and no such range is 0.05 eV wide. Within that stretch it comes nearest at 4.96 eV, where ε is −0.66 + 5.4i along b and 0.68 + 5.3i at 45° from a."]}, "run_times": {"this_property": ["r²SCAN single point with independent-particle optics (6 atoms, 720 k-points, 360-point k-mesh for the optics, 104 bands, k·p interpolation between the k-points): 3.6 min on 4 vCPUs (AMD EPYC)."]}}